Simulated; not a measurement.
{"formula": "Rb4La3CeO8", "space_group": "R-3m", "property": "band gap", "method": {"name": "HSE06, without phonons or spin–orbit coupling", "program": "dft", "known_error": "We have no test on such magnets, and in our tests on 44 magnetic insulators of 3d metals HSE06 missed the measured gap by 0.7 eV on average."}, "notes": ["Whether the gap is direct is left open, since the calculated cell is nearly 4 copies of a smaller one, whose bands it folds together.", "The remaining notes are on the crystal's structure and ground state.", "r²SCAN+U can choose the wrong magnetic order, or give one to a crystal that really has none."], "caution": "The crystal's structure or ground state is in some doubt; see the notes after the results.", "structure": {"cell": {"a": 7.449, "c": 19.599}, "sites": [["Rb", "3a", 0, 0, 0], ["Rb", "9e", 0.5, 0, 0], ["La", "9d", 0.5, 0, 0.5], ["Ce", "3b", 0, 0, 0.5], ["O", "6c", 0, 0, 0.2274], ["O", "18h", 0.1652, 0.8348, 0.5607]], "relaxed_in": "r²SCAN+U (U = 1 eV on Ce)", "starting_structure": "a calculated one from the Alexandria database"}, "values": {"band_gap_eV": 2.47, "gap_type": null, "least_direct_gap_eV": null, "sizes_of_the_largest_moments_within_atomic_spheres_μB": {"Ce": 0.94}}, "ground_state": {"method": "r²SCAN+U", "program": "dft", "energy_above_hull_meV_per_atom": 0, "band_gap_eV": 1.04, "magnetic_order": "ferromagnetic", "kind_of_order_is_decided_in_this_method": false}, "notes_on_the_results": {"notes": ["The remaining notes are on the crystal's structure and ground state.", "The magnetic order is undecided, since the lowest states are too close to rank with confidence. The spins lie 7.4 Å or more apart and hardly couple, so they would be paramagnetic at all but the lowest temperatures."]}, "run_times": {"this_property": ["HSE06 single point with band energies (16 atoms, 3×3×3 k-mesh, bands at 3 k-points, spin-polarised): 2.5 min on 16 vCPUs (Intel Xeon)."]}}